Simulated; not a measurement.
{"formula": "KSrY(BO3)2", "space_group": "P2_1/m", "property": "band gap", "method": {"name": "HSE06, without phonons or spin–orbit coupling, but for the values that name the coupling", "program": "dft", "known_error": "In our tests on crystals other than halides to which it gave 4 to 6 eV, HSE06 missed 14 measured band gaps by 0.4 eV on average, nearly always too narrow, and 28 edges of absorption by as much, either way."}, "values": {"band_gap_eV": 5.69, "gap_type": "direct", "valence_top_at": "Γ", "conduction_bottom_at": "Γ", "least_direct_gap_eV": 5.69, "band_gap_with_spin_orbit_eV": 5.69}, "structure": {"cell": {"a": 6.575, "b": 5.367, "c": 8.527, "beta": 105.33}, "sites": [["K", "2e", 0.1642, 0.25, 0.0271], ["Sr", "2e", 0.3225, 0.25, 0.4547], ["Y", "2e", 0.7388, 0.25, 0.2446], ["B", "2e", 0.5783, 0.25, 0.8243], ["B", "2e", 0.9154, 0.25, 0.6484], ["O", "2e", 0.7037, 0.25, 0.9808], ["O", "2e", 0.744, 0.25, 0.5136], ["O", "4f", 0.0012, 0.526, 0.2867], ["O", "4f", 0.4877, 0.5292, 0.257]], "relaxed_in": "r²SCAN", "starting_structure": "a calculated one from the Open Quantum Materials Database"}, "ground_state": {"method": "r²SCAN", "program": "dft", "energy_above_hull_meV_per_atom": 0, "band_gap_eV": 4.65, "magnetic_order": "none"}, "notes_on_the_results": {"notes": ["Spin–orbit coupling doesn't change the gap in r²SCAN on this structure, and so is taken not to change HSE06's."]}, "run_times": {"this_property": ["HSE06 single point with band energies (22 atoms, 18 k-points, bands at 4 k-points): 16 s on 16 vCPUs (Intel Xeon).", "r²SCAN+SOC single point with band energies (22 atoms, 36 k-points, with a search for the band edges over many further k-points): 18 s on 16 vCPUs (Intel Xeon).", "Together these used 9.1 vCPU-minutes.", "Of these, the runs added for a study of the band edges with spin–orbit coupling (methods run: r²SCAN+SOC) used 4.8 vCPU-minutes.", "A calculation may also rest on runs that weren't added for it."]}}